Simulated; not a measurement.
{"formula": "Mg2CoGe2", "space_group": "C2/m", "property": "plasma frequency and Fermi velocity", "method": {"name": "r²SCAN", "program": "The DFT code and BoltzTraP2 26.3.1", "known_error": "In our tests on 28 metals, its plasma frequencies missed the measured ones by 13% in the median and were mostly too high, most of all in the magnets Fe and FeSn, at 1.7 and 2.6 times the measured."}, "notes": ["BoltzTraP2 interpolated the bands from 7202 irreducible k-points. The sums over the Fermi surface are at 300 K, without spin–orbit coupling, averaged over magnetic domains. The plasma frequency is Drude's, unscreened. All electrons are taken to have one mean free path λ, which isn't calculated. Correlations that make electrons heavier are left out.", "These are the figures of the magnetic order that is given, and can change much with that order.", "The remaining notes are on the crystal's structure and ground state.", "r²SCAN puts the magnetic metals Cr, Fe and Co too low in energy beside many of their compounds, so one that has been made can seem unstable, most of all where that element is among its competing phases."], "caution": "The crystal's structure or ground state is in some doubt; see the notes after the results.", "values": {"plasma_frequency_eV": 3.08, "rms_fermi_velocity_1e5_m_per_s": 4.12, "resistivity_times_mean_free_path_1e-16_ohm_m2": 23.3, "lowest_plasma_frequency_eV": 2.33, "highest_plasma_frequency_eV": 3.78, "resistivity_times_mean_free_path_along_best_axis_1e-16_ohm_m2": 16.5, "resistivity_times_mean_free_path_along_worst_axis_1e-16_ohm_m2": 36.3}, "structure": {"cell": {"a": 9.815, "b": 4.061, "c": 9.539, "beta": 118.43}, "sites": [["Mg", "4i", -0.0012, 0, 0.1699], ["Mg", "4i", 0.1885, 0, 0.6044], ["Co", "4i", 0.2757, 0, 0.1314], ["Ge", "4i", 0.3506, 0, 0.932], ["Ge", "4i", 0.4871, 0, 0.6267]], "relaxed_in": "r²SCAN", "starting_structure": "a calculated one from the Alexandria database"}, "ground_state": {"method": "r²SCAN", "program": "dft", "energy_above_hull_meV_per_atom": 68, "magnetic_order": "antiferromagnetic"}, "notes_on_the_results": {"notes": ["The plasma frequency is 3.78 eV along b, 2.96 at 9° from the normal to the bc plane and 2.33 at 9° from c, with a root mean square of 3.08. On their own k-mesh, these sums have 0.36 states per eV and atom at the Fermi level.", "The resistivity times λ is 16.5 × 10⁻¹⁶ Ω m² along b, 24.7 at 8° from the normal to the bc plane and 36.3 at 8° from c, with a harmonic mean of 23.3.", "The remaining notes are on the crystal's structure and ground state.", "DFT often gives a metal weak moments that the real one lacks, so this one's may not be real."]}, "run_times": {"this_property": ["r²SCAN single point with band energies, 26 runs (20 atoms, 288 k-points, spin-polarised): from 2.1 min (bands at 122 k-points) to 5.4 min (bands at 554 k-points) on 16 vCPUs, summing to 79 min.", "BoltzTraP2, band interpolation and Boltzmann transport, 4 runs (20 atoms, 18 bands): from 4 s (122 irreducible k-points) to 28 s (2,550 irreducible k-points) on 4 vCPUs (Intel Xeon), summing to 44 s.", "BoltzTraP2, band interpolation and Boltzmann transport (20 atoms, 18 bands, 7,202 irreducible k-points): 2.8 min on 32 vCPUs (AMD EPYC).", "Together these used 23 vCPU-hours."]}}